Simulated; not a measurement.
{"formula": "Sc2MnGeC", "space_group": "P4/mmm", "property": "magnetic ground state among collinear orders", "method": {"name": "r²SCAN", "program": "dft", "known_error": "On metals of V to Ni other than oxides and halides in our tests, it told rightly whether a magnet has a net moment or is an antiferromagnet in 82 of 96, made strong magnets' net moments 14% too large on average, and gave moments to 13 of 22 that have no magnetic order. Its competing phases and elements may have used any of our builds. Put on one zero, their energies agreed within 0.13 meV per atom in nine of ten, but about one magnetic run in fifty ended in another state."}, "notes": ["The moments are spins alone, and a site's is that within a sphere whose radius is about 0.4 of its atom's shortest bond.", "Plain r²SCAN's moments in the antiferromagnetic metals that we tested were about right where the measured ones are large, but 1 to 2 μB too high where those are about 2 μB or less. Plain r²SCAN also gives moments, small or large, to many metals that have no magnetic order."], "caution": "Some of these results are doubtful; see the notes after them.", "structure": {"cell": {"a": 4.488, "c": 3.974}, "sites": [["Sc", "2e", 0, 0.5, 0.5], ["Mn", "1a", 0, 0, 0], ["Ge", "1c", 0.5, 0.5, 0], ["C", "1b", 0, 0, 0.5]], "relaxed_in": "r²SCAN", "starting_structure": "a calculated one from the Alexandria database"}, "values": {"magnetic_order": "antiferromagnetic", "kind_of_order_is_decided_in_this_method": true, "net_moment_μB_per_formula_unit": 0.0, "site_moments_μB": {"Mn": [3.21, -3.21]}, "list_of_orders": [{"order": "the ground state's order (spins opposed in all of the Mn–Mn pairs at 4.07 Å and half at 4.46 Å)", "energy_meV_per_magnetic_atom": -255}, {"order": "spins opposed in all of the Mn–Mn pairs at 4.07 Å and none at 4.46 Å", "energy_meV_per_magnetic_atom": -171}, {"order": "spins opposed in none of the Mn–Mn pairs at 4.07 Å and half at 4.46 Å", "energy_meV_per_magnetic_atom": -109}, {"order": "spins opposed in all of the Mn–Mn pairs at 4.07 Å and all at 4.46 Å", "energy_meV_per_magnetic_atom": -108}, {"order": "parallel spins", "energy_meV_per_magnetic_atom": 0}]}, "ground_state": {"method": "r²SCAN", "program": "dft", "energy_above_hull_meV_per_atom": 0}, "notes_on_the_results": {"notes": ["By their coarse meshes of k-points, the list's energies can be several meV off.", "Spins are opposed in all of the Mn–Mn pairs at 3.97 Å and in half at 4.49 Å. The spins form alternating (101) layers, 3.0 Å apart.", "This is the lowest state found from six collinear starts. The list's distances and energies, per Mn, are from rougher runs with fewer k-points, on the structure relaxed from parallel spins. With the two compared states relaxed and with the full k-points, this state lies 295 meV per Mn below parallel spins. The list leaves out further states, from −40 up.", "In its magnetic order, a distortion strains the crystal by up to 0.3%, which is averaged out in the structure that is given."]}}